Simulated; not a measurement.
{"formula": "Ra2LuMoO6", "space_group": "Immm", "property": "magnetic ground state among collinear orders", "method": {"name": "r²SCAN+U (U = 2.7 eV on Mo)", "program": "dft", "known_error": "On oxides and halides with a U in our tests, it told rightly whether a magnet has a net moment or is an antiferromagnet in 158 of 184, missed measured ordered moments by 0.3 μB on average, and gave an order to 10 of 11 that really have none."}, "notes": ["The moments are spins alone, and a site's is that within a sphere whose radius is about 0.4 of its atom's shortest bond. That holds only a third to three quarters of a 4d or 5d ion's spin.", "The values with spin–orbit coupling rest on a further run, with no atom moved and the spins started along c. All the others leave it out.", "Nearly all the compounds of Ra from which the hull is built are copies of like elements' compounds, so a missing competing phase is likelier than usual.", "The gap in r²SCAN+U may be too narrow, but a U on Mo or W can also open a gap in a crystal that is really a metal.", "A U can give moments to a compound with one d electron that really has none, as it does the metal SrVO₃, and VO₂, whose ions really pair.", "With a U, an order of the d orbitals can distort a crystal far more than it really does."], "caution": "Some of these results are doubtful; see the notes after them.", "structure": {"cell": {"a": 5.908, "b": 5.971, "c": 8.48}, "sites": [["Ra", "4i", 0, 0, 0.2508], ["Lu", "2b", 0, 0.5, 0.5], ["Mo", "2d", 0.5, 0, 0.5], ["O", "4j", 0.5, 0, 0.2609], ["O", "8n", 0.233, 0.2626, 0]], "relaxed_in": "r²SCAN+U (U = 2.7 eV on Mo)", "starting_structure": "a guess, made by putting other elements into another crystal's structure, with its cell estimated from like compounds, by learned potentials and a fit to DFT's volumes"}, "values": {"magnetic_order": "antiferromagnetic", "kind_of_order_is_decided_in_this_method": true, "net_moment_μB_per_formula_unit": 0.0, "site_moments_μB": {"Mo": [0.55, -0.55]}, "with_spin_orbit": {"sizes_of_spin_moments_μB": {"Mo": 0.55}}, "without_it_on_the_same_k_points": {"sizes_of_spin_moments_μB": {"Mo": 0.55}}, "list_of_orders": [{"order": "parallel spins", "energy_meV_per_magnetic_atom": 0}, {"order": "the ground state's order (spins opposed in 1/3 of the Mo–Mo pairs at 5.93 Å and 2/3 at 5.98 Å)", "energy_meV_per_magnetic_atom": 2.0}, {"order": "spins opposed in half of the Mo–Mo pairs at 5.93 Å and 2/3 at 5.98 Å", "energy_meV_per_magnetic_atom": 4.4}, {"order": "spins opposed in all of the Mo–Mo pairs at 5.93 Å and none at 5.98 Å", "energy_meV_per_magnetic_atom": 5.5}]}, "ground_state": {"method": "r²SCAN+U", "program": "dft", "energy_above_hull_meV_per_atom": 0}, "notes_on_the_results": {"notes": ["By their coarse meshes of k-points, the list's energies can be several meV off.", "The crystal's relaxation began in space group Fm-3m with 10 atoms in the primitive cell, and didn't keep that symmetry.", "Spins are opposed in all of the Mo–Mo pairs at 5.91 Å and in 2/5 at 5.97 Å. The spins form alternating (101) layers, 4.9 Å apart. In the usual cubic axes of the undistorted crystal, they are (111) layers.", "This is the lowest state found from six collinear starts. The list's distances and energies, per Mo, are from rougher runs with fewer k-points, on the structure relaxed from parallel spins. With the two compared states relaxed and with the full k-points, this state lies 4.5 meV per Mo below parallel spins. The list leaves out further states, from +6.8 up.", "The electrons with a U may settle in several states, and this is the lowest that a search found in this cell. The orbitals with a U have less symmetry than the starting structure, and the atoms were free to follow. A run that starts from free atoms' orbitals, with high parallel spins, ends instead in a metal. That lies 22 meV per atom above the lowest state that a search of the orbitals finds, with both on a starting guess that a learned potential had relaxed and DFT hadn't."]}}